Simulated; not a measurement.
{"formula": "Cs3Sr2CaBr9", "space_group": "P-3m1", "property": "refractive index and optical absorption", "method": {"name": "r²SCAN+rVV10 by independent particles, moved to HSE06's gap, without excitons, local fields, phonons or spin–orbit coupling", "program": "dft", "known_error": "In our tests on 54 crystals with direct gaps over 1.2 eV, it missed the refractive index measured below the gap by 3% on average, while Abbe numbers were about a quarter too high, and absorption near the edge was often only half the measured."}, "notes": ["The onsets rest on HSE06's gap, which is too narrow in such halides, and leave out excitons, which lower a real edge and so take back part of that error. In our tests on five, that gap lay from 1.5 eV under the measured edge of absorption to 0.3 above it.", "The remaining notes are on the crystal's structure and ground state.", "The gap of a halide in r²SCAN+rVV10 is typically 25 to 35% too narrow, by our tests."], "caution": "Some of these results are doubtful; see the notes after them.", "values": {"refractive_index_at_long_wavelengths": 1.7, "electronic_permittivity": 2.87, "refractive_index_at_589_nm": 1.72, "birefringence_at_long_wavelengths": 0.0, "birefringence_at_589_nm": 0.0, "abbe_number": 35, "onset_of_direct_absorption_at_1_per_μm_eV": 5.77, "onset_above_band_gap_eV": 0.26, "onset_of_direct_absorption_at_10_per_μm_eV": 6.41, "direct_absorption_at_589_nm_per_μm": 0, "efficiency_of_an_ideal_solar_cell_0.5_μm_thick_by_direct_absorption_percent": 0.0}, "structure": {"cell": {"a": 8.233, "c": 10.091}, "sites": [["Cs", "1a", 0, 0, 0], ["Cs", "2d", "1/3", "2/3", 0.3335], ["Sr", "2d", "1/3", "2/3", 0.8267], ["Ca", "1b", 0, 0, 0.5], ["Br", "3e", 0.5, 0, 0], ["Br", "6i", 0.1624, 0.8376, 0.6612]], "relaxed_in": "r²SCAN+rVV10", "starting_structure": "a calculated one from the Alexandria database"}, "ground_state": {"method": "r²SCAN+rVV10", "program": "dft", "energy_above_hull_meV_per_atom": 29, "magnetic_order": "none"}, "notes_on_the_results": {"notes": ["Every transition is moved up by 0.56 eV, which makes the least direct gap 5.64 eV, as in HSE06. The band gap in HSE06 is 5.52 eV, and without phonons nothing is absorbed between the two.", "The transition across r²SCAN+rVV10's least direct gap, at Γ, is forbidden or nearly so: its Kane energy 2|p|²/m is under 0.01 eV. The first transition at that point whose mean Kane energy is 1 eV or more lies 0.11 eV higher.", "Up to 13 eV, the mean ε₂, smoothed by 0.1 eV, has peaks of 5.6 at 7.3 eV, 3.5 at 8.4 eV and 3.9 at 9.4 eV.", "Spin–orbit coupling, which is left out, narrows the band gap by 0.10 eV, and may move the onsets by as much."]}, "run_times": {"this_property": ["HSE06 single point with band energies (15 atoms, 18 k-points, bands at 2 k-points): 26 s on 16 vCPUs (Intel Xeon).", "r²SCAN+rVV10 single point with independent-particle optics (15 atoms, 36 k-points, 174 bands, k·p interpolation between the k-points): 62 s on 4 vCPUs (Intel Xeon).", "r²SCAN+rVV10 single point with independent-particle optics (15 atoms, 36 k-points, 1 k-point for the optics, 67 empty bands): 77 s on 4 vCPUs (Intel Xeon).", "Together these used 16 vCPU-minutes."]}}